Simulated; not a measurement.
{"formula": "Ti3Fe2Ag", "space_group": "P4/mmm", "property": "magnetic moments under pressure", "method": {"name": "r²SCAN, from cells of slightly less and more volume with the shape and atoms relaxed, at 0 K", "program": "dft", "known_error": "In our tests of r²SCAN on three strongly magnetic metals, the net moment's fall with pressure was within 12% of the measured one in two of them, but three times too small in YFe₂, and in 29 crystals whose d ln m/d ln V was 1 or more, another meta-GGA found no magnetic order in half, and typically differed by a factor of two in the rest."}, "notes": ["The remaining notes are on the crystal's structure and ground state.", "r²SCAN puts the magnetic metals Cr, Fe and Co too low in energy beside many of their compounds, so one that has been made can seem unstable, most of all where that element is among its competing phases.", "r²SCAN can give a metal moments that are too large, or that the real one lacks, and can choose the wrong order."], "values": {"log_moment_slope_with_log_volume": 2.87, "hydrostatic_bulk_modulus_GPa": 121}, "structure": {"cell": {"a": 2.998, "c": 9.814}, "sites": [["Ti", "1a", 0, 0, 0], ["Ti", "2g", 0, 0, 0.2981], ["Fe", "2h", 0.5, 0.5, 0.1562], ["Ag", "1d", 0.5, 0.5, 0.5]], "relaxed_in": "r²SCAN", "starting_structure": "a guess, made by putting other elements into a known structure and scaling its cell"}, "ground_state": {"method": "r²SCAN", "program": "dft", "energy_above_hull_meV_per_atom": 51, "magnetic_order": "antiferromagnetic"}, "notes_on_the_results": {"notes": ["With 2% less and more volume (steps of 0.02 in ln V), and the shape and atoms relaxed, in the same magnetic order, the pressure changes by +2.55 and −2.30 GPa, which is a bulk modulus of 121 GPa. Each 1% of volume changes a by 0.35% and c by 0.30%.", "The integral of the spin density's size, which is 1.04 μB per atom, changes by −5.75% when squeezed and by +5.74% when stretched, so d ln m/d ln V is 2.87."]}, "run_times": {"this_property": ["r²SCAN relaxation in a fixed cell, 5 runs (12 atoms, 576 k-points, spin-polarised): from 23 s (1 step) to 81 s (4 steps) on 16 vCPUs (Intel Xeon), summing to 4.3 min."]}}